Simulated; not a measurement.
{"formula": "YMgScSe4", "space_group": "Imma", "property": "phonon spectrum", "method": {"name": "harmonic phonons by finite displacements in r²SCAN+rVV10", "program": "The DFT code for the forces and phonopy 4.13 for the interpolation, with our own scripts for the force constants and sums", "known_error": "In our tests of r²SCAN on insulators without moments, the highest optical frequency at Γ, without any longitudinal shift, was typically 1.3% from the measured one (91 crystals) and the entropy at 298 K 1.2% (62), with nine in ten within about 6 and 4%, but one soft polar mode was 30% too low."}, "notes": ["The force constants are from frozen waves at 5 distinct wavevectors, on a superlattice that is at least 15 Å across.", "The LO–TO splitting is from Born charges and ε∞ found by perturbation theory with r²SCAN.", "The optical frequencies at Γ are without the shift of the longitudinal modes.", "The sums over the modes are given whether or not the crystal survives to each temperature, and leave out anharmonicity and thermal expansion.", "An instability between the calculated wavevectors could be missed, as could a weak one to a uniform strain.", "The Debye temperature is that of a Debye spectrum with the same mean frequency, and can lie far from the usual one, which rests on the sound waves.", "The dispersion's lines are in the reciprocal axes of the conventional cell, and run from Γ up to the wave that doubles the primitive cell. A point with * is interpolated, which is least sure for the lowest branches, and can make a real mode imaginary. At ζ = 0 the longitudinal modes have their shift for that direction.", "Wavevectors q are in the reciprocal axes of the conventional cell.", "The remaining notes are on the crystal's structure and ground state.", "The gap in r²SCAN+rVV10 is typically 20 to 30% too narrow, by our tests."], "values": {"has_imaginary_modes": false, "highest_frequency_cm-1": 312, "optical_frequencies_at_gamma_cm-1": [54, 56, 64, 82, 87, 91, 97, 102, 115, 116, 117, 121, 130, 131, 134, 136, 161, 162, 164, 164, 165, 168, 170, 173, 175, 180, 181, 189, 207, 246, 250, 250, 260, 264, 269, 270, 270, 272, 276], "highest_longitudinal_frequency_at_gamma_cm-1": 312, "frequencies_at_zone_boundary_cm-1": {"q = (1/2, 0, 1/2)": [37, 39, 49, 67, 67, 76, 86, 90, 93, 101, 110, 114, 123, 125, 125, 126, 129, 139, 144, 147, 158, 159, 164, 169, 169, 173, 179, 182, 186, 210, 215, 218, 223, 238, 242, 254, 255, 263, 264, 270, 278, 309], "q = (0, 1/2, 1/2)": [38, 40, 57, 58, 59, 83, 93, 93, 101, 101, 106, 113, 117, 121, 125, 130, 138, 139, 141, 145, 155, 160, 168, 171, 172, 176, 176, 178, 183, 184, 190, 224, 236, 237, 241, 259, 262, 265, 268, 275, 286, 296], "q = (0, 0, 1)": [41, 58, 60, 66, 69, 86, 86, 95, 97, 97, 114, 116, 119, 131, 131, 132, 132, 136, 142, 145, 149, 155, 160, 166, 168, 175, 176, 178, 188, 208, 212, 223, 228, 239, 242, 249, 251, 261, 262, 267, 289, 296], "q = (1/2, 1/2, 0)": [49, 49, 62, 62, 84, 84, 87, 87, 98, 98, 116, 116, 123, 123, 130, 130, 134, 134, 143, 143, 153, 153, 162, 162, 172, 172, 178, 178, 198, 198, 224, 224, 231, 231, 245, 245, 257, 257, 265, 265, 290, 290]}, "dispersion_cm-1": {"(ζ, 0, 0)": {"ζ = 0": [0, 0, 0, 54, 56, 64, 82, 87, 93, 97, 103, 115, 115, 117, 121, 130, 131, 134, 136, 161, 162, 164, 164, 165, 168, 170, 174, 180, 181, 189, 207, 216, 246, 250, 258, 260, 264, 270, 270, 272, 276, 311], "ζ = 1/2*": [32, 50, 60, 62, 65, 78, 86, 86, 92, 98, 105, 118, 123, 124, 126, 130, 131, 137, 140, 141, 155, 160, 165, 171, 172, 177, 178, 183, 193, 197, 209, 224, 235, 236, 245, 253, 257, 260, 264, 268, 280, 304], "ζ = 1": [41, 58, 60, 66, 69, 86, 86, 95, 97, 97, 114, 116, 119, 131, 131, 132, 132, 136, 142, 145, 149, 155, 160, 166, 168, 175, 176, 178, 188, 208, 212, 223, 228, 239, 242, 249, 251, 261, 262, 267, 289, 296]}, "(0, ζ, 0)": {"ζ = 0": [0, 0, 0, 54, 56, 64, 82, 87, 91, 97, 103, 115, 115, 117, 121, 130, 131, 134, 136, 161, 162, 164, 164, 165, 170, 173, 175, 180, 181, 189, 198, 207, 250, 250, 260, 264, 269, 270, 270, 272, 276, 301], "ζ = 1/2*": [42, 52, 54, 64, 66, 77, 88, 92, 95, 98, 103, 116, 119, 122, 130, 132, 135, 137, 142, 147, 149, 156, 167, 173, 173, 176, 177, 180, 182, 188, 190, 217, 236, 240, 247, 258, 264, 265, 268, 278, 279, 293], "ζ = 1": [41, 58, 60, 66, 69, 86, 86, 95, 97, 97, 114, 116, 119, 131, 131, 132, 132, 136, 142, 145, 149, 155, 160, 166, 168, 175, 176, 178, 188, 208, 212, 223, 228, 239, 242, 249, 251, 261, 262, 267, 289, 296]}, "(0, 0, ζ)": {"ζ = 0": [0, 0, 0, 54, 56, 64, 82, 88, 91, 98, 103, 115, 115, 117, 121, 130, 131, 134, 136, 161, 164, 164, 165, 168, 170, 173, 173, 175, 180, 181, 207, 212, 246, 250, 260, 264, 269, 269, 270, 270, 272, 312], "ζ = 1/2*": [33, 38, 56, 58, 61, 64, 86, 89, 96, 99, 100, 116, 116, 122, 128, 131, 133, 136, 140, 155, 157, 157, 166, 172, 173, 176, 177, 179, 180, 186, 193, 219, 242, 243, 254, 256, 262, 265, 267, 270, 280, 305], "ζ = 1": [41, 58, 60, 66, 69, 86, 86, 95, 97, 97, 114, 116, 119, 131, 131, 132, 132, 136, 142, 145, 149, 155, 160, 166, 168, 175, 176, 178, 188, 208, 212, 223, 228, 239, 242, 249, 251, 261, 262, 267, 289, 296]}}, "density_of_states": {"bin_width_cm-1": 20, "percent_of_modes": [0, 2, 6, 6, 9, 7, 13, 9, 14, 6, 3, 5, 7, 9, 3, 1]}, "mean_frequency_cm-1": 161, "mean_frequency_by_element_cm-1": {"Y": 146, "Mg": 233, "Sc": 195, "Se": 139}, "debye_temperature_of_the_mean_frequency_K": 309, "widest_gap_cm-1": 0, "zero_point_energy_meV_per_atom": 30.0, "vibrational_free_energy_meV_per_atom": {"50 K": 29, "100 K": 25, "200 K": 5, "298 K": -26, "600 K": -164, "1000 K": -407}, "vibrational_entropy_J_per_K_mol_atoms": {"50 K": 4.0, "100 K": 12.2, "200 K": 25.7, "298 K": 34.9, "600 K": 51.8, "1000 K": 64.4}, "isochoric_heat_capacity_J_per_K_mol_atoms": {"50 K": 7.7, "100 K": 16.2, "200 K": 22.0, "298 K": 23.5, "600 K": 24.6, "1000 K": 24.8}, "isochoric_specific_heat_at_298_K_J_per_g_K": 0.347, "mean_on_site_force_constant_N_per_m": {"Y": 136, "Mg": 84, "Sc": 112, "Se": 104}, "rms_displacement_along_one_axis_at_298_K_Å": {"Y": 0.106, "Mg": 0.11, "Sc": 0.103, "Se": 0.102}, "rms_displacement_along_one_axis_at_0_K_Å": {"Y": 0.042, "Mg": 0.06, "Sc": 0.049, "Se": 0.044}, "rms_displacement_by_axis_at_298_K_Å": {"Y": {"a": 0.111, "b": 0.099, "c": 0.107}, "Mg": {"a": 0.108, "b": 0.112, "c": 0.109}, "Sc": {"a": 0.098, "b": 0.108, "c": 0.101}, "Se": {"a": 0.099, "b": 0.104, "c": 0.101}}}, "structure": {"cell": {"a": 7.972, "b": 8.092, "c": 11.37}, "sites": [["Y", "4a", 0, 0, 0], ["Mg", "4e", 0, 0.25, 0.6267], ["Sc", "4c", 0.25, 0.25, 0.25], ["Se", "8h", 0, 0.0191, 0.2497], ["Se", "8i", 0.2468, 0.25, 0.0117]], "relaxed_in": "r²SCAN+rVV10", "starting_structure": "a calculated one from the Alexandria database"}, "ground_state": {"method": "r²SCAN+rVV10", "program": "dft", "energy_above_hull_meV_per_atom": 13, "magnetic_order": "none"}, "notes_on_the_results": {"notes": ["The zone's boundary is listed only where a wave doubles the cell. The softest mode there has 61% of its kinetic energy on Se and 35% on Y, and moves the atoms mostly along b.", "The spectrum has no gap wider than 6 cm⁻¹."]}, "run_times": {"this_property": ["r²SCAN+rVV10 single point (14 atoms, 4×4×4 k-mesh): 15 s on 4 vCPUs (AMD EPYC).", "r²SCAN+rVV10 single point, 66 runs: from 9 s (14 atoms, 4×4×4 k-mesh) to 43 s (28 atoms, 32 k-points) on 16 vCPUs (AMD EPYC), summing to 29 min.", "r²SCAN DFPT permittivity and Born charges with their ground state (14 atoms, 48 k-points, further k-points of its own for the field's response): 52 s on 16 vCPUs (AMD EPYC).", "phonopy, phonon spectrum and thermal properties from given force constants (14 atoms): 4 s on 4 vCPUs (AMD EPYC).", "phonopy, phonon density of states from given force constants (14 atoms): 3 s on 4 vCPUs (AMD EPYC).", "phonopy, phonon dispersion from given force constants (14 atoms): 2 s on 4 vCPUs (AMD EPYC).", "Together these used 7.9 vCPU-hours."]}}